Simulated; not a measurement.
{"material": "amorphous SiO₂/largely crystalline HfO₂ with an oxide layer of 75% V and 25% Mg", "family": "dipole layers between amorphous silica and largely crystalline hafnia", "design": {"dopant": "Mg", "codopant": "V", "share": 75}, "added_cations_1e14_per_cm2": {"Mg": 1.81, "V": 5.44}, "method": "Learned potentials made this structure. NEP89 quenched the two films, and PET-MAD relaxed them, and then, with every mass set to 25 u, melted the middle of the stack at 5000 K, held it at 3200 K for 4.5 ps, cooled it to 1400 K in 9 ps and then to 100 K, and relaxed it. r²SCAN at 500 eV (PAW, Γ point, dipole correction) then relaxed it for up to 12 steps, towards 0.12 eV/Å. Atoms tagged 0 stayed where the potentials put them, and those tagged 2 moved as one body. The undoped stacks' and crystalline oxides' values were calculated beforehand in the DFT code, with the same PAW files. A threshold shift is the vacuum step of a blank, which is the same stack with a layer of HfO₂, less this stack's.", "check_against_measurements": "This method missed its check: for six elements, differences between mean shifts were 0.32 V off, where 0.25 was allowed and predicting no change gives 0.44. That supports a large change's direction, and not its size. The other quantities are unchecked. No measured shift was compared for V.", "limits": "There is no silicon channel, gate metal or fixed charge, and the layer was put at the interface by hand. The potentials have no explicit long-range electrostatics. PET-MAD's energies favour large dipoles more than r²SCAN's do, so it probably exaggerates differences between layers. The slab's free faces can set its gap. The melt's height is fixed by an assumed volume for each oxide, which the added thickness mostly repeats.", "note": "This is one small glass. Its step scatters from glass to glass by 0.6 to 1.2 V, depending on the layer, so only the mean of many is a prediction. A state's shares are as the DFT code divides it among the atoms, and another division would give other shares.", "zero_of_the_shifts": "The blank only adds HfO₂ to HfO₂, which should shift nothing, yet its vacuum step lies 0.26 ± 0.05 V from that of the stack with no layer, for an unknown cause. So the zero of these shifts is unsure by about that much, and those from the blank were mostly more negative than the measured ones. This layer's mean shift is negative from the blank and positive from the stack with no layer, so the calculation doesn't show which way it moves a threshold.", "threshold_shift_of_all_cells_V": {"mean": -0.154, "standard_error": 0.07, "cells": 122, "mean_from_the_stack_with_no_layer": 0.121}, "r2SCAN": {"vacuum_step_hafnia_less_silica_eV": -0.782, "slab_gap_eV": 1.483, "highest_filled_state_shares": {"O": 0.94, "Si": 0.0, "Hf": 0.06, "V": 0.0, "Mg": 0.0}, "lowest_empty_state_shares": {"O": 0.23, "Si": 0.0, "Hf": 0.03, "V": 0.73, "Mg": 0.0}, "threshold_shift_V": -0.587, "largest_force_left_eV_per_angstrom": 0.117, "dopants": {"Mg": {"effective_coordination_number": 4.27, "oxygen_bond_angstrom": 1.989, "share_of_its_oxygens_on_Si": 0.43, "share_of_its_oxygens_on_Hf": 0.29}, "V": {"effective_coordination_number": 4.04, "oxygen_bond_angstrom": 1.726, "share_of_its_oxygens_on_Si": 0.25, "share_of_its_oxygens_on_Hf": 0.62}}, "Si_O_Si_bridges": 42, "oxygens_on_one_Si": 13, "O_O_bonds": 0}, "structure_from_the_learned_potentials": {"cell_angstrom": [10.5, 10.5, 30.0], "elements": "O O Si O O O O Si Si O O Si O O O Si O O Si Si Si O O Si O O O Si O O Si Si O O O O O Si Si O O O Si Si O O Si O O Si O O O O O O O O O Si O Si Si O O O O Si Si O O Si Hf O O O Hf Hf O O O Hf O Hf O Hf Hf O O Hf Hf O O O O Hf O O O O Hf Hf O Hf Hf O O O O O O O O O Hf Hf Hf Hf O O O O O Hf O O Hf O O O O Hf O O O Hf Hf O O O Hf O O O O V O O O O O O V V O O V Mg O O V Mg V O O O O O O", "tags": "1000101110101100011011011111001100111011010100010001010111100101000010001122121211112122222221222112121221121122111212221221111111121222112212211111111111111111111111111", "positions_angstrom": [[9.143, 0.041, 13.365], [0.514, 7.755, 8.29], [7.578, 5.099, 6.328], [5.448, 2.96, 7.682], [9.889, 8.787, 11.531], [6.96, 9.418, 6.111], [7.98, 6.914, 10.662], [8.291, 1.189, 14.168], [3.063, 0.302, 9.852], [1.35, 4.02, 5.744], [9.213, 6.545, 12.865], [0.034, 3.964, 6.728], [1.953, 0.9, 10.853], [3.567, 1.251, 13.2], [3.249, 5.728, 5.974], [6.077, 6.374, 8.582], [7.47, 6.648, 5.754], [10.339, 6.376, 10.378], [9.335, 10.324, 11.774], [3.808, 7.034, 6.738], [6.966, 2.721, 11.617], [7.67, 2.146, 12.983], [5.039, 7.69, 5.91], [3.938, 0.135, 17.355], [1.344, 3.348, 10.341], [7.616, 2.277, 10.175], [5.497, 2.046, 11.618], [6.825, 5.954, 11.315], [6.71, 7.757, 8.015], [0.316, 5.029, 7.92], [7.884, 0.808, 9.535], [4.646, 0.751, 12.166], [4.504, 6.445, 8.112], [2.979, 3.756, 7.815], [7.343, 0.162, 15.057], [4.194, 10.3, 10.899], [1.071, 2.875, 12.806], [4.164, 3.02, 8.639], [0.992, 2.082, 11.34], [0.595, 1.886, 17.188], [4.05, 3.232, 5.491], [10.117, 1.226, 11.404], [5.555, 2.891, 6.076], [9.398, 7.226, 11.378], [9.461, 0.794, 8.922], [3.743, 1.508, 9.048], [9.966, 0.881, 7.393], [7.992, 10.322, 10.826], [0.534, 10.145, 7.08], [2.902, 4.169, 6.224], [2.411, 9.718, 8.82], [5.754, 6.118, 10.14], [6.595, 4.036, 5.564], [7.039, 4.351, 11.564], [0.008, 2.388, 7.116], [4.768, 0.324, 15.698], [6.588, 6.664, 12.758], [5.676, 10.23, 12.971], [2.065, 5.808, 9.506], [0.559, 6.25, 8.931], [9.084, 4.483, 6.163], [7.848, 6.429, 13.796], [1.488, 8.949, 7.734], [4.013, 3.918, 9.99], [8.576, 0.774, 6.583], [6.12, 1.372, 5.901], [6.996, 5.216, 7.864], [7.029, 0.372, 6.837], [2.53, 4.516, 10.351], [2.605, 8.134, 6.848], [6.599, 0.377, 8.462], [6.583, 7.89, 6.391], [1.61, 2.02, 18.907], [2.773, 9.184, 20.838], [6.517, 5.506, 24.5], [1.598, 0.258, 22.694], [4.458, 3.629, 20.43], [2.709, 9.004, 22.976], [9.263, 6.01, 18.524], [9.375, 3.756, 22.496], [0.646, 3.947, 18.717], [1.926, 5.577, 19.149], [1.547, 7.696, 18.836], [9.706, 4.052, 20.282], [4.075, 2.007, 24.465], [4.648, 7.478, 16.859], [0.123, 0.254, 24.082], [4.128, 0.258, 22.5], [9.324, 2.007, 24.456], [2.712, 2.007, 22.985], [7.959, 5.505, 22.973], [9.322, 5.51, 24.452], [6.519, 9.0, 24.501], [2.985, 1.967, 20.774], [1.266, 2.006, 24.509], [5.374, 0.252, 24.086], [4.126, 3.754, 22.501], [8.142, 9.236, 20.834], [3.174, 3.765, 18.801], [6.844, 3.753, 22.694], [5.058, 6.891, 20.497], [5.372, 7.252, 24.079], [8.782, 8.542, 18.446], [5.373, 3.753, 24.086], [7.961, 2.004, 22.978], [8.33, 5.397, 20.925], [1.237, 5.666, 14.14], [1.595, 3.755, 22.695], [3.112, 5.451, 20.8], [5.362, 9.047, 20.472], [9.373, 7.254, 22.489], [6.845, 0.254, 22.691], [0.384, 5.736, 20.487], [0.507, 0.07, 19.008], [8.409, 7.091, 17.087], [0.12, 3.755, 24.084], [6.874, 9.172, 19.065], [2.709, 5.507, 22.979], [1.265, 5.508, 24.503], [9.377, 0.259, 22.494], [6.956, 7.242, 19.792], [4.123, 7.253, 22.495], [6.518, 2.002, 24.505], [4.263, 0.235, 20.37], [8.155, 2.137, 20.868], [0.138, 2.097, 20.381], [9.508, 0.284, 20.369], [8.486, 3.178, 18.653], [5.873, 3.141, 18.691], [7.978, 7.323, 15.092], [4.177, 6.735, 18.681], [0.12, 7.255, 24.076], [6.46, 8.075, 17.369], [1.592, 7.256, 22.684], [4.075, 9.003, 24.451], [7.959, 9.004, 22.971], [9.622, 3.034, 16.932], [4.899, 5.832, 15.654], [6.843, 7.254, 22.684], [1.267, 9.002, 24.501], [9.073, 7.159, 20.198], [9.324, 9.006, 24.446], [4.074, 5.508, 24.456], [2.04, 5.831, 16.952], [3.359, 1.67, 16.987], [6.258, 4.782, 15.621], [0.127, 8.872, 20.678], [5.652, 1.789, 20.611], [7.85, 0.611, 18.926], [2.737, 4.88, 11.961], [7.156, 5.261, 16.951], [8.93, 2.126, 15.317], [7.12, 2.141, 19.42], [1.988, 4.266, 13.398], [10.404, 7.354, 16.201], [5.398, 8.378, 14.999], [1.474, 9.146, 19.639], [4.42, 3.255, 17.385], [5.534, 3.232, 15.76], [2.888, 0.171, 18.813], [0.759, 5.978, 15.856], [3.845, 1.957, 14.945], [5.803, 9.932, 14.663], [5.703, 5.084, 20.709], [3.525, 9.096, 16.946], [10.114, 4.739, 16.066], [7.447, 4.898, 14.321], [5.287, 0.108, 18.37], [3.014, 3.728, 14.54]]}, "structure_after_r2SCAN": {"cell_angstrom": [10.5, 10.5, 30.0], "elements": "O O Si O O O O Si Si O O Si O O O Si O O Si Si Si O O Si O O O Si O O Si Si O O O O O Si Si O O O Si Si O O Si O O Si O O O O O O O O O Si O Si Si O O O O Si Si O O Si Hf O O O Hf Hf O O O Hf O Hf O Hf Hf O O Hf Hf O O O O Hf O O O O Hf Hf O Hf Hf O O O O O O O O O Hf Hf Hf Hf O O O O O Hf O O Hf O O O O Hf O O O Hf Hf O O O Hf O O O O V O O O O O O V V O O V Mg O O V Mg V O O O O O O", "tags": "1000101110101100011011011111001100111011010100010001010111100101000010001122121211112122222221222112121221121122111212221221111111121222112212211111111111111111111111111", "positions_angstrom": [[9.168, -0.056, 13.332], [0.514, 7.755, 8.29], [7.578, 5.099, 6.328], [5.448, 2.96, 7.682], [9.888, 8.712, 11.495], [6.96, 9.418, 6.111], [7.972, 6.839, 10.659], [8.289, 1.055, 14.15], [3.075, 0.29, 9.844], [1.35, 4.02, 5.744], [9.211, 6.445, 12.846], [0.034, 3.964, 6.728], [1.973, 0.883, 10.848], [3.586, 1.137, 13.172], [3.249, 5.728, 5.974], [6.077, 6.374, 8.582], [7.47, 6.648, 5.754], [10.33, 6.321, 10.365], [9.351, 10.252, 11.741], [3.808, 7.034, 6.738], [6.969, 2.642, 11.625], [7.671, 2.039, 12.98], [5.039, 7.69, 5.91], [3.962, -0.095, 17.327], [1.331, 3.323, 10.319], [7.639, 2.234, 10.185], [5.514, 1.938, 11.605], [6.814, 5.876, 11.305], [6.71, 7.757, 8.015], [0.316, 5.029, 7.92], [7.89, 0.775, 9.531], [4.666, 0.638, 12.146], [4.504, 6.445, 8.112], [2.979, 3.756, 7.815], [7.344, 0.004, 15.001], [4.204, 10.233, 10.854], [1.074, 2.828, 12.787], [4.164, 3.02, 8.639], [0.988, 2.048, 11.318], [0.62, 1.657, 17.171], [4.05, 3.232, 5.491], [10.13, 1.162, 11.381], [5.555, 2.891, 6.076], [9.388, 7.154, 11.375], [9.461, 0.794, 8.922], [3.743, 1.508, 9.048], [9.966, 0.881, 7.393], [8.005, 10.263, 10.797], [0.534, 10.145, 7.08], [2.902, 4.169, 6.224], [2.411, 9.718, 8.82], [5.75, 6.08, 10.13], [6.595, 4.036, 5.564], [7.015, 4.271, 11.553], [0.008, 2.388, 7.116], [4.775, 0.102, 15.64], [6.592, 6.56, 12.762], [5.664, 10.068, 12.926], [2.066, 5.802, 9.51], [0.559, 6.25, 8.931], [9.084, 4.483, 6.163], [7.855, 6.267, 13.781], [1.488, 8.949, 7.734], [4.011, 3.908, 9.99], [8.576, 0.774, 6.583], [6.12, 1.372, 5.901], [6.996, 5.216, 7.864], [7.029, 0.372, 6.837], [2.518, 4.492, 10.346], [2.605, 8.134, 6.848], [6.599, 0.377, 8.462], [6.583, 7.89, 6.391], [1.646, 1.79, 18.892], [2.802, 8.945, 20.795], [6.552, 5.245, 24.472], [1.633, -0.003, 22.666], [4.51, 3.389, 20.415], [2.744, 8.744, 22.948], [9.271, 5.721, 18.506], [9.41, 3.496, 22.468], [0.708, 3.721, 18.698], [1.987, 5.35, 19.116], [1.57, 7.47, 18.796], [9.75, 3.826, 20.252], [4.11, 1.747, 24.436], [4.656, 7.25, 16.827], [0.158, -0.006, 24.053], [4.163, -0.002, 22.472], [9.359, 1.747, 24.428], [2.747, 1.747, 22.957], [7.994, 5.245, 22.944], [9.357, 5.25, 24.424], [6.554, 8.74, 24.473], [3.023, 1.717, 20.742], [1.301, 1.745, 24.48], [5.409, -0.008, 24.057], [4.161, 3.494, 22.473], [8.178, 8.976, 20.8], [3.241, 3.531, 18.77], [6.88, 3.493, 22.665], [5.104, 6.646, 20.477], [5.407, 6.992, 24.051], [8.807, 8.278, 18.43], [5.408, 3.493, 24.058], [7.996, 1.744, 22.95], [8.378, 5.144, 20.9], [1.265, 5.582, 14.126], [1.63, 3.495, 22.667], [3.147, 5.197, 20.774], [5.399, 8.806, 20.449], [9.408, 6.994, 22.461], [6.88, -0.006, 22.663], [0.421, 5.53, 20.437], [0.534, -0.171, 18.986], [8.429, 6.825, 17.099], [0.155, 3.495, 24.056], [6.898, 8.92, 19.04], [2.744, 5.247, 22.95], [1.3, 5.248, 24.474], [9.412, -0.001, 22.466], [6.986, 6.982, 19.754], [4.158, 6.992, 22.466], [6.553, 1.741, 24.477], [4.298, -0.005, 20.343], [8.172, 1.86, 20.844], [0.165, 1.856, 20.348], [9.538, 0.034, 20.347], [8.548, 2.903, 18.644], [5.938, 2.892, 18.659], [7.982, 7.102, 15.113], [4.205, 6.496, 18.659], [0.155, 6.994, 24.048], [6.458, 7.809, 17.364], [1.627, 6.995, 22.656], [4.11, 8.743, 24.423], [7.994, 8.744, 22.942], [9.673, 2.825, 16.929], [4.964, 5.607, 15.632], [6.878, 6.994, 22.655], [1.302, 8.742, 24.473], [9.123, 6.911, 20.179], [9.359, 8.746, 24.418], [4.108, 5.248, 24.428], [2.101, 5.614, 16.929], [3.403, 1.446, 16.955], [6.305, 4.538, 15.56], [0.161, 8.63, 20.655], [5.688, 1.536, 20.582], [7.881, 0.349, 18.887], [2.736, 4.829, 11.958], [7.225, 4.939, 16.897], [8.937, 1.97, 15.304], [7.159, 1.88, 19.388], [2.018, 4.185, 13.396], [10.409, 7.132, 16.234], [5.439, 8.174, 14.966], [1.502, 8.914, 19.607], [4.49, 3.013, 17.362], [5.555, 2.997, 15.69], [2.921, -0.068, 18.776], [0.799, 5.791, 15.857], [3.849, 1.781, 14.932], [5.814, 9.732, 14.615], [5.741, 4.84, 20.707], [3.547, 8.871, 16.905], [10.198, 4.511, 16.025], [7.467, 4.716, 14.24], [5.319, -0.13, 18.328], [3.045, 3.591, 14.513]]}, "run_times": ["melt and quench of 2 cells with the learned potential PET-MAD, 64 runs (169 atoms): 4,422 to 5,879 s each on 4 vCPUs (AMD EPYC).", "r²SCAN relaxation, 128 runs (169 atoms): 109 to 1,428 s each on 16 vCPUs (AMD EPYC, Intel Xeon).", "HSE06 single point, 4 runs (169 atoms): 686 to 1,022 s each on 16 vCPUs (AMD EPYC)."]}